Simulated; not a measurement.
{"formula": "SrNi4Bi12", "space_group": "Im-3", "property": "relaxed structure and formation energy", "method": {"name": "r²SCAN+rVV10", "program": "dft", "known_error": "On compounds with a large volume per atom in our tests, it missed measured formation enthalpies by 0.06 eV per atom and volumes by 1.7% on average. Its competing phases and elements may have used any of our builds. Put on one zero, their energies agreed within 0.13 meV per atom in nine of ten, but about one magnetic run in fifty ended in another state."}, "notes": ["A learned potential took the relaxation's first steps, and DFT finished it. No distortion of lower symmetry was looked for, except any that an order of spins or orbitals brings, so the crystal may be unstable against one.", "The values with spin–orbit coupling rest on a further run, with no atom moved. All the others leave it out. In our tests on four compounds of Pb, formation energies lay 0.12 eV per atom below measured enthalpies on average without the coupling, and 0.03 below with it.", "The hull is built from a list of measured and predicted phases of these elements, in the same method. Most of those were relaxed by a learned potential and then loosely by DFT, which in a few left the potential's cell as it was.", "In our tests the cohesive energies of 22 transition metals missed by 0.4 eV per atom on average, and a compound carries its elements' errors in proportion.", "Without spin–orbit coupling, which lowers free atoms of Tl, Pb, Bi and Po, the cohesive energy is too high.", "The states at the Fermi level are averaged over about 0.1 eV.", "Our list of phases has no other structure of this formula, so none was compared."], "structure": {"cell": {"a": 9.632}, "sites": [["Sr", "2a", 0, 0, 0], ["Ni", "8c", 0.25, 0.25, 0.25], ["Bi", "24g", 0, 0.1644, 0.3333]], "relaxed_in": "r²SCAN+rVV10", "before_relaxation": {"source": "a calculated one from the Alexandria database", "space_group": "Im-3", "cell": {"a": 9.763}, "sites": [["Sr", "2a", 0, 0, 0], ["Ni", "8c", 0.25, 0.25, 0.25], ["Bi", "24g", 0, 0.1652, 0.3325]]}}, "values": {"formation_energy_eV_per_atom": -0.12, "energy_above_hull_meV_per_atom": 10, "cohesive_energy_eV_per_atom": 3.19, "band_gap_eV": 0.0, "states_at_fermi_level_per_eV_per_atom": 0.52, "unenhanced_sommerfeld_coefficient_mJ_per_K2_per_mol_of_atoms": 1.23, "density_g_per_cm3": 10.52, "volume_Å3_per_atom": 26.28, "magnetic_order": "none", "formation_energy_with_spin_orbit_eV_per_atom": -0.078, "band_gap_with_spin_orbit_eV": 0.0, "states_at_fermi_level_with_spin_orbit_per_eV_per_atom": 0.58, "dimensions_of_bonding": 3, "is_polar": false, "nearest_neighbours_Å": {"Ni–Bi": 2.67, "Sr–Bi": 3.58}, "neighbours": {"Sr": "12 Bi at 3.58 Å [icosahedron]", "Ni": "6 Bi at 2.67 Å [octahedron, angles 85 to 95°]", "Bi": "2 Ni at 2.67 Å (129° apart), 2 Bi at 3.17 and 3.21 Å and 1 Sr at 3.58 Å"}, "lowest_mixture_of_other_formulas": [{"formula": "NiBi2", "space_group": "Pnnm", "share_of_atoms": 0.706, "formation_energy_eV_per_atom": -0.003, "structure_is_by_analogy": true}, {"formula": "SrBi2", "space_group": "P2_1/m", "share_of_atoms": 0.176, "formation_energy_eV_per_atom": -0.726, "structure_is_by_analogy": true}, {"formula": "Bi", "share_of_atoms": 0.118}], "energy_above_that_mixture_meV_per_atom": 10}, "notes_on_the_results": {"notes": ["The formation energy is relative to fcc Sr (ferromagnetic in r²SCAN+rVV10, unlike the real metal; the moments lower that metal by about 8 meV per Sr atom), ferromagnetic fcc Ni and rhombohedral Bi.", "The relaxed crystal is itself among the listed phases, one from Alexandria.", "No lower state came from starting with parallel or opposed spins. The first, coarse run had moments, which died in the relaxation."]}, "run_times": {"relaxation_and_ground_state": ["The learned potential PET-OMat, first guess at the structure, which DFT may not use (17 atoms): 8 s on 4 vCPUs (AMD EPYC).", "r²SCAN+rVV10 single point, 6 runs (17 atoms): from 9 s (108 k-points, light settings) to 86 s (6×6×6 k-mesh) on 4 vCPUs, summing to 3.0 min.", "r²SCAN+rVV10 single point, 3 runs (spin-polarised, light settings): from 6 s (17 atoms, 5×5×5 k-mesh) to 21 s (34 atoms, 54 k-points) on 16 vCPUs (AMD EPYC), summing to 41 s.", "r²SCAN+rVV10 single point (17 atoms, 5×5×5 k-mesh, spin-polarised, light settings): 4 s on one H100 GPU.", "r²SCAN+rVV10 relaxation (17 atoms, 5×5×5 k-mesh, spin-polarised, 5 steps): 4 s on one H100 GPU.", "r²SCAN+rVV10 relaxation (17 atoms, 5×5×5 k-mesh, spin-polarised, 5 steps): 58 s on 4 vCPUs (Intel Xeon Platinum 8488C).", "r²SCAN+rVV10 single point with band energies (17 atoms, 5×5×5 k-mesh, bands at 35 k-points): 57 s on 4 vCPUs (Intel Xeon Platinum 8259CL).", "r²SCAN+rVV10 single point with density of states (17 atoms, 4×4×4 k-mesh, 8×8×8 k-mesh for the density of states): 20 s on 4 vCPUs (Intel Xeon 6975P-C).", "r²SCAN+rVV10+SOC single point with density of states (17 atoms, 4×4×4 k-mesh, 8×8×8 k-mesh for the density of states): 37 s on 16 vCPUs (Intel Xeon).", "Together these used 42 vCPU-minutes and 8 s of an H100."]}}